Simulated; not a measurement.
{"formula": "NaTlIn2I4", "space_group": "P2/m", "property": "spin–orbit splittings at the band edges", "method": {"name": "r²SCAN with spin–orbit coupling", "program": "dft", "known_error": "In our tests on 11 semiconductors with no atom heavier than tellurium, r²SCAN's split-off energies were typically 5% under the measured ones (in Carrier and Wei, arXiv:cond-mat/0403409), while its gaps are usually too narrow, and its spin splittings have had only one test against measurement (Sakano et al., arXiv:1205.3005)."}, "notes": ["The bands, and so the gap, were made self-consistent with spin–orbit coupling, with no atom moved.", "The crystal has an inversion, which with time reversal keeps every level twofold, so no band's spins are split.", "Coordinates of k are in the reciprocal axes of the conventional cell.", "The remaining notes are on the crystal's structure and ground state.", "Without spin–orbit coupling, the gap in r²SCAN+rVV10 of a halide of Tl or Pb is typically about 10% too narrow.", "With spin–orbit coupling a gap in r²SCAN+rVV10 is usually too narrow, so it needn't be nearer the real one than the gap without."], "values": {"r²SCAN_gap_without_the_coupling_eV": 1.65, "r²SCAN_gap_with_the_coupling_eV": 1.42, "valence_top_at": "Γ", "conduction_bottom_at": "zone-boundary point k = (0.5, 0.5, −0.5)", "valence_spin_splitting_meV": 0, "valence_spin_splitting_coefficient_α_eV_Å": 0, "conduction_spin_splitting_meV": 0, "conduction_spin_splitting_coefficient_α_eV_Å": 0}, "structure": {"cell": {"a": 8.353, "b": 4.768, "c": 8.373, "beta": 108.96}, "sites": [["Na", "1a", 0, 0, 0], ["Tl", "1f", 0, 0.5, 0.5], ["In", "1e", 0.5, 0.5, 0], ["In", "1g", 0.5, 0, 0.5], ["I", "2m", 0.2431, 0, 0.7613], ["I", "2n", 0.2344, 0.5, 0.2323]], "relaxed_in": "r²SCAN+rVV10", "starting_structure": "a calculated one from the Alexandria database"}, "ground_state": {"method": "r²SCAN+rVV10", "program": "dft", "energy_above_hull_meV_per_atom": 51, "magnetic_order": "none"}, "notes_on_the_results": {"notes": ["Without the coupling, neither edge is a threefold level that lies clear of the other bands, so no split-off energy is given."]}, "run_times": {"this_property": ["r²SCAN single point, 2 runs (8 atoms): 9 s (32 k-points) and 19 s (120 k-points) on 4 vCPUs (Intel Xeon).", "r²SCAN single point with band energies (8 atoms, 32 k-points, bands at 88 k-points): 15 s on 16 vCPUs (Intel Xeon).", "r²SCAN single point with band energies (8 atoms, 32 k-points, bands at 31 k-points): 13 s on 4 vCPUs (Intel Xeon).", "r²SCAN+SOC single point with band energies (8 atoms, 32 k-points, with a search for the band edges over many further k-points): 23 s on 16 vCPUs (Intel Xeon).", "Together these used 13 vCPU-minutes."]}}